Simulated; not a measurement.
{"formula": "MoB", "space_group": "I4_1/amd", "property": "a calculation that gave no result", "of": {"calculation": "a search for hops in a learned potential", "settings": {"ion": "B", "by": "interstitial"}}, "method": {"name": "a search for hops in a learned potential, for the crystal as relaxed in r²SCAN", "program": "UPET 0.3.1, and the DFT code"}, "structure": {"origin_choice": 2, "cell": {"a": 3.115, "c": 16.963}, "sites": [["Mo", "8e", 0, 0.25, 0.0718], ["B", "8e", 0, 0.25, 0.2196]], "relaxed_in": "r²SCAN", "starting_structure": "a measured one from the Crystallography Open Database"}, "ground_state": {"method": "r²SCAN", "program": "dft", "energy_above_hull_meV_per_atom": 0, "magnetic_order": "none"}, "notes_on_the_results": {"notes": ["No barrier is given for interstitial B, since the search in the learned potential failed to reach the saddle of a hop that may decide the barrier, and a second search, in PET-OMat, gave no sound path either. So DFT had no sound path to calculate. The search ran in the learned potential PET-MAD, in a supercell of 72 atoms that repeats every 9.3 Å, with the crystal's lattice held. The interstitial and its saddles were then relaxed again in a cell of 288 atoms (13.2 Å), whose energies are given. The interstitial can rest in several forms. Form A is at (0.00, 0.25, 0.92), with 2 B at 1.73 Å and 4 Mo at 1.94 to 2.26 Å. Form B, which is 0.17 eV higher, is at (0.00, 0.25, 0.16), with 1 B at 1.52 Å and 5 Mo at 1.87 to 2.17 Å. Form C, which is 0.60 eV higher, is at (0.00, 0.25, 0.33), with 3 B at 1.76 to 1.87 Å and 4 Mo at 1.92 to 2.19 Å. Energies are counted from the interstitial's lowest form. The interstitial's lowest hops are one from form A to form A, of 1.62 Å along c, with its saddle at 0.97 eV; one from form A to form B, in which 2 atoms move together, by 2.56 and 1.75 Å, at 1.19 eV (1.69 in the smaller cell); one from form A to form C, in which 2 atoms move together, by 1.95 and 1.75 Å, at 1.34 eV (1.69 in the smaller cell); one from form C to form C, in which 2 atoms move together, by 3.32 and 1.81 Å, at 1.44 eV; one from form C to form C, of 1.37 Å along c, at 1.46 eV. Of 33 candidate hops, 18 were followed to a saddle. As the potential relaxes them, without DFT, the hops that it followed to a saddle cross the crystal in the ab plane at 1.19 eV, which fails a check and may be far off. That figure doesn't count as a value. Halfway along, and roughly relaxed by the potential in the smaller cell, one hop whose saddle wasn't reached lies at 0.32 eV (though its saddle is probably over 0.63). The search broke down there, so that is no result. Its band had its highest image at 22.37 eV when given up, which is no result either. The search was then repeated with PET-OMat as the potential. As the potential relaxes them, without DFT, the hops that it followed to a saddle cross the crystal in the ab plane at 1.44 eV, which is at best an upper limit. That figure doesn't count as a value. Halfway along, and roughly relaxed by the potential in the smaller cell, one hop whose saddle wasn't reached lies at 0.23 eV. The search broke down there, so that is no result. Its band had its highest image at 19.53 eV when given up, which is no result either. Every barrier, place, length and energy here, but the perfect crystal's, comes from structures that the learned potential relaxed and DFT didn't. Fixed settings of the search for hops, unless a run says otherwise: BFGS relaxes the defect's forms to 0.015 eV/Å or for 150 steps, whichever comes first. A band starts with 5 to 9 images between its ends, and has springs of 1 eV/Å² and the improved tangent. FIRE moves it to 0.3 eV/Å or for 25 steps, and then, with its top image climbing and looser limits for the others, to 0.04 eV/Å or for 80 steps. A band that passes a resting place is split there. A top image that hasn't settled is then moved on its own, by BFGS. A hop is given up if its ends relax to other places, if over 0.12 eV/Å is left on its top image, or if an atom jumps over 2.2 Å between images. In a larger cell BFGS relaxes each form and saddle to 0.01 eV/Å or for 110 steps, with a saddle kept from moving along its band. Any band still running 120 minutes into the search is stopped, and so is any relaxation at 180 minutes. Within one search, any second potential only recalculates the energies, with no atom moved, and its figures aren't given here."]}, "run_times": {"this_calculation": ["The learned potential PET-MAD, relaxations and nudged elastic bands for an interstitial's hops (73 atoms, at least 18 paths, minima and saddles relaxed again with 289 atoms): 90 min on 16 vCPUs (Intel Xeon).", "The learned potential PET-OMat, relaxations and nudged elastic bands for an interstitial's hops (73 atoms, at least 21 paths, minima and saddles relaxed again with 289 atoms): 58 min on 16 vCPUs (Intel Xeon).", "Together these used 39 vCPU-hours."]}}